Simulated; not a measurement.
{"formula": "LaSbO4", "space_group": "P2_1/c", "property": "spin–orbit splittings at the band edges", "method": {"name": "r²SCAN with spin–orbit coupling", "program": "our DFT code", "known_error": "In our tests on 11 semiconductors with no atom heavier than tellurium, r²SCAN's split-off energies were typically 5% under the measured ones (in Carrier and Wei, arXiv:cond-mat/0403409), while its gaps are usually too narrow, and its spin splittings have had only one test against measurement (Sakano et al., arXiv:1205.3005)."}, "notes": ["The bands, and so the gap, were made self-consistent with spin–orbit coupling, with no atom moved.", "The crystal has an inversion, which with time reversal keeps every level twofold, so no band's spins are split.", "The remaining notes are on the crystal's structure and ground state.", "The gap in r²SCAN is typically 20 to 30% too narrow, by our tests."], "caution": "The crystal's structure or ground state is in some doubt; see the notes after the results.", "structure": {"cell": {"a": 5.421, "b": 5.095, "c": 13.672, "beta": 109.52}, "sites": [["La", "4e", 0.1553, 0.1994, 0.1638], ["Sb", "4e", 0.4189, 0.2485, 0.4306], ["O", "4e", 0.0877, 0.1244, 0.333], ["O", "4e", 0.2563, 0.5638, 0.4722], ["O", "4e", 0.3632, 0.0714, 0.5552], ["O", "4e", 0.4948, 0.1045, 0.8136]], "relaxed_in": "r²SCAN", "starting_structure": "a calculated one from the Materials Project"}, "values": {"r²SCAN_gap_without_the_coupling_eV": 3.89, "r²SCAN_gap_with_the_coupling_eV": 3.88, "valence_top_at": "Γ", "conduction_bottom_at": "Γ", "valence_spin_splitting_meV": 0, "valence_spin_splitting_coefficient_α_eV_Å": 0, "conduction_spin_splitting_meV": 0, "conduction_spin_splitting_coefficient_α_eV_Å": 0}, "ground_state": {"method": "r²SCAN", "program": "our DFT code", "energy_above_hull_meV_per_atom": 0, "magnetic_order": "none"}, "notes_on_the_results": {"notes": ["Without the coupling, neither edge is a threefold level that lies clear of the other bands, so no split-off energy is given.", "The remaining notes are on the crystal's structure and ground state.", "Only estimates put some other structures of this formula higher, so one may still be lower. They rest partly on a stored DFT result in ABINIT's r²SCAN, shifted by a fit to the scale of our DFT code's r²SCAN, and partly on a structure that a learned potential relaxed, and DFT didn't."]}, "run_times": {"this_property": ["Our DFT code, r²SCAN+SOC single point with band energies (24 atoms, 32 k-points, with a search for the band edges over many further k-points): 15 s on 16 vCPUs (AMD EPYC)."]}}